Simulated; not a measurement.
{"formula": "Li4WO5", "space_group": "P-1", "property": "point defect", "of": {"defect": "Mg on Li's site", "site": ["Li", "1a", 0, 0, 0]}, "method": {"name": "r²SCAN supercell at one k-point, searched from several starting structures in PBEsol, corrected for its size, and set against HSE06's band edges", "program": "VASP 6.6.1, with our DFT code for the band edges and the permittivity, and pydefect 0.10.1 for the correction"}, "notes": ["Only the nearest neighbours are listed, so longer bonds may be left out. In such a compound of W, HSE06's gap may be too wide as well as too narrow, and the levels' depths err with it. The edges' error also passes into the formation energies of charged states, and of those with a shallow or localised carrier.", "The remaining notes are on the crystal's structure and ground state.", "In a wide-gap oxide of Ti, V, Nb, Ta, Mo or W, the gap in r²SCAN is typically 0 to 15% below the measured edge of absorption, by our tests."], "caution": "Some of these results are doubtful; see the notes after them.", "values": {"host_band_gap_eV": 5.06, "stable_charges": [1, 0], "further_charges_may_be_stable": true, "transition_levels": [{"charges": "+1/0", "above_valence_band_eV": 3.96, "below_conduction_band_eV": 1.1, "kind": "electron localised at the defect"}], "formation_energy_with_fermi_level_at_valence_band_top_eV": {"+1": -3.66, "0": 0.3}, "formation_energy_with_fermi_level_in_mid_gap_eV": -1.13, "growth_for_these_energies": {"favours_the_defect": "most", "chemical_potentials_from_elements_at_0_K_eV": {"Mg": -2.61, "Li": -1.81}, "in_equilibrium_with": ["elemental W", "solid MgO from the Materials Project", "solid Li₂MgW₂O₈ from OQMD"]}, "unpaired_electrons": {"+1": 0, "0": 1}, "capture_of_a_carrier": {"charge_before": 0, "captures": "hole", "zero_phonon_line_eV": 3.96, "relaxation_energy_eV": 1.07, "mean_phonon_energy_meV": 85, "huang_rhys_factor": 12.6, "classical_barrier_to_nonradiative_capture_eV": 1.95, "emission_peak_if_radiative_eV": 2.89, "emission_width_at_300_K_eV": 0.74}}, "structure": {"cell": {"a": 5.059, "b": 5.094, "c": 7.703, "alpha": 108.5, "beta": 101.8, "gamma": 101.29}, "sites": [["Li", "1a", 0, 0, 0], ["Li", "1f", 0.5, 0, 0.5], ["Li", "2i", 0.0703, 0.1929, 0.6977], ["Li", "2i", 0.1945, 0.3846, 0.3893], ["Li", "2i", 0.2788, 0.5965, 0.0982], ["W", "2i", 0.3917, 0.7795, 0.7821], ["O", "2i", 0.0737, 0.6094, 0.8451], ["O", "2i", 0.1663, 0.8118, 0.5722], ["O", "2i", 0.2779, 0.0107, 0.249], ["O", "2i", 0.3684, 0.1752, 0.9583], ["O", "2i", 0.4494, 0.4313, 0.664]], "relaxed_in": "r²SCAN", "starting_structure": "a calculated one from the Open Quantum Materials Database"}, "ground_state": {"method": "r²SCAN", "program": "our DFT code", "energy_above_hull_meV_per_atom": 0, "magnetic_order": "none"}, "notes_on_the_results": {"notes": ["Charges from +1 to −1 were calculated, in a supercell of 100 atoms whose images lie 10.1 Å apart. There, at one mean-value k-point, away from Γ, VASP relaxed twelve defect structures with PBEsol, and then, with r²SCAN, the best at each charge that the defect held. A relaxation stops, often at its first step in the second functional, once it is predicted to gain under 4 meV more in the first or 8 meV in the second, and that gain is counted. One that runs out of steps may have up to 50 meV left. The size correction (after Kumagai and Oba) uses a static permittivity of 15 to 23 by axis. Of three sites it is on the one that is lowest at a charge of +1, by 0.03 and 0.10 eV in PBEsol. Its other charges were started only there, and on another site its levels may differ. Of the five sites that Li has, only three were calculated.", "Aligned by the mean electrostatic potential, HSE06's valence-band top lies 0.77 eV below r²SCAN's, and its conduction-band bottom 0.41 eV above r²SCAN's, whose gap is 3.87 eV with the supercell's settings. These values leave out spin–orbit coupling, which narrows the ground state's gap by 0.07 eV. Unless it is said below, a deep level stays put while those edges move, so its depth changes by that edge's shift.", "At the level (+1/0) the electron is localised on a single W (one with 6 O neighbours). Its energy is taken from the orbital that it fills, in the distorted cell with that orbital empty, since r²SCAN would spread it out, and moves with the conduction-band bottom from r²SCAN to HSE06. It isn't known whether the defect can turn negative, since no starting structure put a second electron into the first one's distortion.", "At a charge of +1, it has 6 O at 2.03 to 2.07 Å, where Li had 6 O at 2.04 to 2.12 Å. At a charge of 0 the defect has the localised electron. 70% of its orbital is on one W, with 16% in all on two O nearby. The W's 6 bonds to O, of 1.83 to 2.08 Å, lengthen by between 0.00 and 0.08 Å.", "At a charge of 0 the defect can capture a hole from the valence-band top, which frees 3.96 eV. The atoms then move, by 1.2 amu^½ Å in mass-weighted distance, and give 1.07 eV to phonons, so the emission peaks at 2.89 eV. Of that relaxation, 0.43 eV is the correction for the cell's size, mostly for the ions' polarisation beyond it. The motion and its forces are only those within the cell. By the forces that set off that motion, the phonons' mean energy is 85 meV, and so the Huang–Rhys factor is 13. That makes the band 0.71 eV wide at half its height in the cold, and 0.74 eV at 300 K. The two states' parabolas cross 2.0 eV up, which is the classical barrier to capture without light. Any error in HSE06's gap passes into these energies. Stiff modes rule the phonons' mean energy, so the Huang–Rhys factor is a lower bound. The hole is taken from its band's edge, though by this method it first traps itself in this crystal, by 0.96 eV, which would lower the zero-phonon line by as much. In our tests in GaN, this method's emission peaks were 0.15 to 0.9 eV too low.", "At a charge of −1 the extra electrons spread widely from each of the search's usual starting structures that settled in PBEsol, whose conduction band lies too low. So four distorted starting structures were relaxed again at a k-point where that band lies 0.05 eV higher. None gave a settled structure with those electrons localised in the gap. A DX centre isn't ruled out.", "By this method an electron also traps itself in the perfect crystal, by 0.86 eV, so no more than the rest of its depth binds it to the defect.", "O₂ is taken as no richer than at 1000 K and 1 bar, and all else is at 0 K. With the Fermi level less than 3.66 eV above the valence-band top its energy is below zero, so it would form until it had pushed the Fermi level back.", "The remaining notes are on the crystal's structure and ground state.", "Learned potentials relaxed some other structures of this formula and put them higher, and DFT didn't calculate them, so one may still be lower."], "on_the_method": {"known_error": "Twenty donors' levels were 0.15 eV from measured ones on average, but the seven deeper than 0.1 eV were 0.4 off and the worst 1.4; formation energies were 0.5 eV off for Schottky and Frenkel pairs, nearly all in halides, and a like calculation of neutral oxygen vacancies was 0.8 eV off."}}, "run_times": {"this_property": ["Our DFT code, r²SCAN single point (20 atoms, 72 k-points): 14 s on 4 vCPUs (AMD EPYC).", "Our DFT code, HSE06 single point with band energies (20 atoms, 40 k-points, bands at 7 k-points): 95 s on 16 vCPUs (AMD EPYC).", "Our DFT code, r²SCAN single point with band energies (20 atoms, 120 k-points, bands at 4 k-points): 5 s on 16 vCPUs (AMD EPYC).", "Our DFT code, r²SCAN DFPT Γ-point phonons, permittivity and Born charges with their ground state (20 atoms, 72 k-points, further k-points of its own for the field's response): 46 s on 16 vCPUs (AMD EPYC).", "pydefect, finite-size charge corrections, 17 runs: 2 to 3 s each on 4 vCPUs (AMD EPYC), summing to 36 s.", "Its runs, timed or not, include those on the perfect crystal, and any on an element, but not those behind its hull of competing phases."]}}